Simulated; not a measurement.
{"formula": "K3AcNb2O8", "space_group": "P-3m1", "property": "relaxed structure and formation energy", "method": {"name": "r²SCAN", "program": "dft", "known_error": "On oxides and halides in our tests, it missed measured formation enthalpies by 0.07 eV per atom and volumes by 1% on average."}, "notes": ["A learned potential took the relaxation's first steps, and DFT finished it. No distortion of lower symmetry was looked for, except any that an order of spins or orbitals brings, so the crystal may be unstable against one.", "The values with spin–orbit coupling rest on a further run, with no atom moved. All the others leave it out.", "The hull is built from a list of measured and predicted phases of these elements, in the same method. Most of those were relaxed by a learned potential and then loosely by DFT, which in a few left the potential's cell as it was.", "In our tests the cohesive energies of 22 transition metals missed by 0.4 eV per atom on average, and a compound carries its elements' errors in proportion.", "A label such as K1 counts that element's sites, in the structure's order.", "The formation energy is relative to bcc K, fcc Ac, bcc Nb and O₂ molecules.", "Our list of phases has no other structure of this formula, so none was compared.", "Actinium has no stable isotope, so this crystal is radioactive.", "In a wide-gap oxide of Ti, V, Nb, Ta, Mo or W, the gap in r²SCAN is typically 0 to 15% below the measured edge of absorption, by our tests."], "values": {"formation_energy_eV_per_atom": -2.781, "energy_above_hull_meV_per_atom": 62, "cohesive_energy_eV_per_atom": 5.76, "band_gap_eV": 4.74, "gap_is_direct": false, "least_direct_gap_eV": 4.78, "density_g_per_cm3": 3.99, "volume_Å3_per_atom": 19.56, "magnetic_order": "none", "formation_energy_with_spin_orbit_eV_per_atom": -2.781, "band_gap_with_spin_orbit_eV": 4.74, "least_direct_gap_with_spin_orbit_eV": 4.76, "dimensions_of_bonding": 3, "is_polar": false, "nearest_neighbours_Å": {"Nb–O": 1.79, "K–O": 2.46, "Ac–O": 2.47}, "neighbours": {"K1": "12 O (6 at 3.07 and 6 at 3.67 Å)", "K2": "10 O (1 at 2.46, 6 at 3.19 and 3 at 3.35 Å)", "Ac": "6 O at 2.47 Å [AcO₆ octahedron, angles 86 to 94°]", "Nb": "4 O (1 at 1.79 and 3 at 1.87 Å) [NbO₄ tetrahedron]", "O1": "1 Nb at 1.79 Å and 4 K (1 at 2.46 and 3 at 3.67 Å)", "O2": "1 Nb at 1.87 Å, 1 Ac at 2.47 Å and 4 K (1 at 3.07, 2 at 3.19 and 1 at 3.35 Å)"}, "shortest_distances_of_other_pairs_Å": {"K–Nb": 3.57, "K–Ac": 3.9}, "lowest_mixture_of_other_formulas": [{"formula": "KNbO3", "space_group": "R3m", "share_of_atoms": 0.357, "formation_energy_eV_per_atom": -2.777, "structure_is_from": "the Materials Project"}, {"formula": "KAc2NbO6", "space_group": "C2/m", "share_of_atoms": 0.357, "formation_energy_eV_per_atom": -3.27, "structure_is_by_analogy": true}, {"formula": "K3NbO4", "space_group": "P-1", "share_of_atoms": 0.286, "formation_energy_eV_per_atom": -2.393, "structure_is_by_analogy": true}], "energy_above_that_mixture_meV_per_atom": 62}, "structure": {"cell": {"a": 6.358, "c": 7.822}, "sites": [["K", "1a", 0, 0, 0], ["K", "2d", "1/3", "2/3", 0.3299], ["Ac", "1b", 0, 0, 0.5], ["Nb", "2d", "1/3", "2/3", 0.7861], ["O", "2d", "1/3", "2/3", 0.0152], ["O", "6i", 0.1759, 0.8241, 0.6961]], "relaxed_in": "r²SCAN", "before_relaxation": {"source": "a calculated one from the Alexandria database", "space_group": "P-3m1", "cell": {"a": 6.451, "c": 7.983}, "sites": [["K", "1a", 0, 0, 0], ["K", "2d", "1/3", "2/3", 0.3185], ["Ac", "1b", 0, 0, 0.5], ["Nb", "2d", "1/3", "2/3", 0.7779], ["O", "2d", "1/3", "2/3", 0.0063], ["O", "6i", 0.175, 0.825, 0.6913]]}}, "notes_on_the_results": {"notes": ["Through its 6 O, Ac shares corners with 6 Nb. Through its 4 O, Nb shares corners with 3 Ac. That count leaves out K.", "No moments survive from a start with parallel spins.", "The band gap is indirect, from M to Γ. The least direct gap lies at Γ."]}, "run_times": {"relaxation_and_ground_state": ["The learned potential PET-MAD, first guess at the structure, which DFT may not use (14 atoms): 9 s on 4 vCPUs (AMD EPYC).", "r²SCAN single point, 3 runs (14 atoms): from 7 s (18 k-points) to 23 s (144 k-points) on 4 vCPUs (Intel Xeon), summing to 51 s.", "r²SCAN relaxation (14 atoms, 36 k-points, 6 steps): 50 s on 4 vCPUs (Intel Xeon).", "r²SCAN single point with band energies, 3 runs (14 atoms, 36 k-points): from 14 s (bands at 11 k-points) to 29 s (bands at 51 k-points) on 4 vCPUs (Intel Xeon), summing to 59 s.", "r²SCAN+SOC single point with band energies (14 atoms, 18 k-points, bands at 10 k-points): 28 s on 16 vCPUs (Intel Xeon).", "Together these used 19 vCPU-minutes."]}}